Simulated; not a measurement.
{"material": "amorphous Hf₅₁Ta₄₉ oxide", "family": "amorphous high-κ oxides", "design": {"base": "Hf", "second": "Ta", "second_percent": 49, "third": null, "third_percent": 0, "fourth": null, "fourth_percent": 0, "nitrogen": 0}, "nominal_atomic_percent": {"Hf": 15.72, "O": 69.18, "Ta": 15.1}, "method": "The learned potential PET-MAD-S 1.6 cooled 6 melts of about 102 atoms (starting temperature 4500 K) at 98 to 99 K/ps, with its pressure corrected to DFT's, to 45% of their starting temperature, and then to 300 K in a few ps. r²SCAN+rVV10 then relaxed each glass's atoms and volume at 0 K. Springs kept the hot anions from pairing. So fast a quench leaves more disorder than a real glass has, and the composition may really crystallise or unmix. VASP then calculated the cells in r²SCAN+rVV10 at one k-point, without spin. A cell counts as relaxed if no force is over 0.15 eV/Å. A learned potential proposes how the ions follow a strain or a field, and directions in which it slides are pinned. That can leave one cell's modulus a fifth too high. The moduli are Voigt's averages, an upper bound. Neighbours are counted within 1.32 times the cation's usual distance to its three nearest anions, and their means are over the cations. The mean bond length averages each kind of bond's median. The formation energy is from the elements' crystals and molecules, whose runs had their own cutoff and k-meshes, with no correction. The electrons' responses are plain r²SCAN's. The spectrum is of independent electrons on a finer mesh, with the empty bands raised by HSE06's shift. Tauc's line is fitted where α is 30,000 to 200,000 per cm, and no gap is given where it ends well below the cells' lowest transitions. The index is at 633 nm, from ε∞ in a finite field, with that spectrum's dispersion.", "check_against_measurements": {"summary": "Against measurements on dense films and bulk glasses of oxides and oxynitrides, this method's mean error, and its root-mean-square error in a change, were: density 1% low and 5% (45 cases); Young's modulus 18% low and 21% (29 cases); index 1% high and 3% (34 cases); dielectric constant κ 3% low and 37% (76 cases); Tauc gap 13% low and 23% (31 cases, and 1 with no value). Over amorphous materials of all sorts, they were 1% high and 2% for 50 bond lengths, and 1% high and 13% for 53 coordination numbers. No formation energy or thermal conductivity was compared.", "properties": {"density": {"bar": "met", "least_change_taken_as_resolved": "12%"}, "Young's modulus": {"bar": "missed, with an error in a change of 21% (23% among films), against a bar of 11% and 64% for predicting no change", "least_change_taken_as_resolved": "26%"}, "refractive index": {"bar": "missed, with an error in a change of 4.1% among films, against a bar of 3.5% and 19% for predicting no change", "least_change_taken_as_resolved": "7%"}, "dielectric constant κ": {"bar": "missed, with an error in a change of 37% (45% among films), against a bar of 15% and 90% for predicting no change", "least_change_taken_as_resolved": "57%"}, "Tauc gap": {"bar": "missed, with an error in a change of 23%, against a bar of 9% and 39% for predicting no change", "least_change_taken_as_resolved": "26%"}, "mean bond length": {"bar": "missed, with an error in a change of 2.7% among films, against a bar of 2% and 22% for predicting no change", "least_change_taken_as_resolved": "4%"}, "mean coordination number": {"bar": "missed, with an error in a change of 13% (15% among films), against a bar of 10% and 69% for predicting no change", "least_change_taken_as_resolved": "17%"}}}, "density_g_per_cm3": {"mean": 8.657, "standard_error": 0.102, "cells": 6}, "youngs_modulus_gpa": {"mean": 120.718, "standard_error": 6.314, "cells": 6}, "refractive_index": {"mean": 2.135, "standard_error": 0.009, "cells": 4}, "static_dielectric_constant": {"mean": 19.097, "standard_error": 0.388, "cells": 4}, "tauc_gap_ev": {"mean": 4.729, "standard_error": 0.011, "cells": 4}, "mean_coordination": {"mean": 6.245, "standard_error": 0.082, "cells": 6}, "mean_bond_length_angstrom": {"mean": 2.054, "standard_error": 0.006, "cells": 6}, "formation_energy_ev_per_atom": {"mean": -3.364, "standard_error": 0.008, "cells": 6}, "reuss_lower_bound_on_youngs_modulus_gpa": 107.302, "neighbours": {"Hf": {"O": {"number": 6.542, "median_distance_angstrom": 2.114}}, "O": {"Hf": {"number": 1.488, "median_distance_angstrom": 2.114}, "Ta": {"number": 1.294, "median_distance_angstrom": 1.985}}, "Ta": {"O": {"number": 5.935, "median_distance_angstrom": 1.985}}}, "spectrum": {"note": "Near and below the gap it includes the defect states that so fast a quench leaves.", "photon_energy_ev": [3.7, 4.2, 4.7, 5.2, 5.7, 6.2, 6.7, 7.2, 7.7], "epsilon_2": [0.0, 0.0, 0.022, 0.405, 1.525, 3.069, 4.307, 4.9, 5.104]}, "notes_on_the_results": {"remarks": ["HSE06's highest filled and lowest empty levels at Γ, which may be a defect's, lie 4.85, 4.70, 4.57, 4.67 eV apart in the cells. It puts the six levels on each side of the gap 1.08 eV further apart, on average, than r²SCAN does.", "Tauc's line is fitted to the cells' mean r²SCAN spectrum of independent electrons, raised by that much, where α is 30,000 to 200,000 cm⁻¹. α first reaches 10,000 cm⁻¹ at 4.95 eV and 100,000 cm⁻¹ at 5.50 eV.", "The cells' own indices are 2.115, 2.127, 2.154, 2.143, and those cells' mean density is 8.798 g/cm³."]}, "run_times": ["melt and quench on the learned potential PET-MAD-S 1.6, 4 runs (104 atoms): 3,476 to 7,480 s each on 4 vCPUs (AMD EPYC, Intel Xeon).", "r²SCAN+rVV10 relaxation in VASP, 6 runs (97 to 104 atoms): 465 to 3,005 s each on 16 vCPUs (AMD EPYC, Intel Xeon).", "r²SCAN response to a field in VASP, 4 runs (97 to 104 atoms): 1,096 to 2,195 s each on 16 vCPUs (AMD EPYC, Intel Xeon).", "r²SCAN+rVV10 force constants in VASP, 4 runs (97 to 104 atoms): 610 to 1,033 s each on 16 vCPUs (AMD EPYC, Intel Xeon).", "r²SCAN+rVV10 elastic constants in VASP, 6 runs (97 to 104 atoms): 744 to 1,402 s each on 16 vCPUs (AMD EPYC, Intel Xeon).", "HSE06 levels in VASP, 4 runs (97 to 104 atoms): 183 to 385 s each on 16 vCPUs (AMD EPYC, Intel Xeon).", "r²SCAN optical spectrum in VASP, 4 runs (97 to 104 atoms): 571 to 793 s each on 16 vCPUs (AMD EPYC, Intel Xeon).", "melt and quench on the learned potential PET-MAD-S 1.6 (with VASP's single points, to correct its pressure), 2 runs (97 atoms): 3,775 to 5,157 s each on 4 vCPUs (AMD EPYC, Intel Xeon)."]}